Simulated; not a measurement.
{"material": "amorphous Si₈₂P₁₈ oxide", "family": "silicate glasses and oxynitrides", "design": {"base": "Si", "second": "P", "second_percent": 18, "third": null, "third_percent": 0, "fourth": null, "fourth_percent": 0, "nitrogen": 0}, "nominal_atomic_percent": {"O": 67.64, "P": 5.83, "Si": 26.54}, "method": "One cell of this glass, which learned potentials quenched from the melt and DFT then relaxed. One cell's values scatter about the glass's. Springs kept the hot anions from pairing. So fast a quench leaves more disorder than a real glass has, and the composition may really crystallise or unmix. VASP then calculated the cells in r²SCAN+rVV10 at one k-point, without spin. A learned potential proposes how the ions follow a strain or a field, and directions in which it slides are pinned. That can leave one cell's modulus a fifth too high. The moduli are Voigt's averages, an upper bound. Neighbours are counted within 1.32 times the cation's usual distance to its three nearest anions, and their means are over the cations. The mean bond length averages each kind of bond's median. The formation energy is from the elements' crystals and molecules, with no correction. The electrons' responses are plain r²SCAN's. The spectrum is of independent electrons on a finer mesh, with the empty bands raised by HSE06's shift. Tauc's line is fitted where α is 30,000 to 200,000 per cm, and no gap is given where it ends well below the cells' lowest transitions. The index is at 633 nm, from ε∞ in a finite field, with that spectrum's dispersion.", "check_against_measurements": {"summary": "Against measurements on dense films and bulk glasses of oxides and oxynitrides, this method's mean error, and its root-mean-square error in a change, were: density 1% low and 5% (45 cases); Young's modulus 18% low and 21% (29 cases); index 1% high and 3% (34 cases); dielectric constant κ 3% low and 37% (76 cases); Tauc gap 13% low and 23% (31 cases, and 1 with no value). Over amorphous materials of all sorts, they were 1% high and 2% for 50 bond lengths, and 1% high and 13% for 53 coordination numbers. No formation energy or thermal conductivity was compared.", "properties": {"density": {"bar": "met", "least_change_taken_as_resolved": "12%"}, "Young's modulus": {"bar": "missed, with an error in a change of 21% (23% among films), against a bar of 11% and 64% for predicting no change", "least_change_taken_as_resolved": "26%"}, "refractive index": {"bar": "missed, with an error in a change of 4.1% among films, against a bar of 3.5% and 19% for predicting no change", "least_change_taken_as_resolved": "7%"}, "dielectric constant κ": {"bar": "missed, with an error in a change of 37% (45% among films), against a bar of 15% and 90% for predicting no change", "least_change_taken_as_resolved": "57%"}, "Tauc gap": {"bar": "missed, with an error in a change of 23%, against a bar of 9% and 39% for predicting no change", "least_change_taken_as_resolved": "26%"}, "mean bond length": {"bar": "missed, with an error in a change of 2.7% among films, against a bar of 2% and 22% for predicting no change", "least_change_taken_as_resolved": "4%"}, "mean coordination number": {"bar": "missed, with an error in a change of 13% (15% among films), against a bar of 10% and 69% for predicting no change", "least_change_taken_as_resolved": "17%"}}}, "atoms_in_the_cell": {"O": 69, "P": 6, "Si": 27}, "density_g_per_cm3": 2.341, "youngs_modulus_gpa": 78.473, "mean_coordination": 4.061, "mean_bond_length_angstrom": 1.601, "formation_energy_ev_per_atom": -2.838, "static_dielectric_constant": 4.214, "refractive_index": 1.488, "tauc_gap_ev": 7.669, "bulk_modulus_gpa": 39.903, "shear_modulus_gpa": 33.471, "electronic_dielectric_constant": 2.19, "hse06_gap_between_levels_at_gamma_ev": 5.7, "failures": [], "structure_from_the_learned_potential": {"cubic_cell_side_angstrom": 11.294, "positions_angstrom": {"O": [[1.364, 5.38, 4.406], [7.484, 1.875, 5.339], [11.15, 4.968, 2.102], [10.844, 8.215, 3.744], [4.652, 7.027, 1.458], [9.254, 6.615, 2.35], [3.579, 5.413, 8.331], [8.835, 7.503, 9.548], [9.867, 9.559, 8.244], [6.332, 5.736, 11.149], [5.122, 11.08, 2.305], [9.832, 1.124, 4.493], [3.577, 2.763, 7.964], [6.507, 2.388, 1.794], [9.194, 4.118, 7.315], [5.829, 3.517, 4.147], [8.524, 2.772, 2.995], [1.541, 1.257, 9.659], [0.057, 2.076, 2.505], [1.326, 10.016, 4.289], [10.206, 6.246, 0.14], [7.618, 0.21, 3.397], [3.026, 7.998, 8.076], [0.067, 8.025, 9.753], [9.219, 1.856, 0.796], [0.648, 8.344, 7.152], [2.571, 9.955, 6.339], [5.718, 0.824, 8.41], [0.109, 3.189, 8.602], [5.257, 9.546, 8.304], [7.285, 10.413, 1.086], [5.393, 10.735, 10.508], [7.844, 9.956, 9.858], [1.989, 7.641, 3.156], [2.69, 1.002, 6.529], [0.273, 4.931, 6.605], [2.106, 10.408, 10.918], [0.211, 2.854, 11.245], [7.387, 3.241, 11.062], [1.106, 1.075, 4.755], [10.216, 5.789, 4.733], [6.563, 3.912, 6.644], [2.339, 3.758, 9.97], [4.888, 1.973, 6.014], [7.289, 4.778, 8.996], [5.565, 6.966, 7.872], [8.767, 4.506, 1.227], [2.83, 3.432, 5.644], [11.098, 3.418, 4.715], [10.619, 5.656, 8.928], [3.437, 11.133, 8.966], [2.574, 7.306, 5.677], [5.028, 4.538, 1.985], [1.022, 10.362, 8.729], [2.509, 0.255, 1.866], [4.998, 3.837, 9.934], [4.264, 7.125, 10.183], [7.677, 6.229, 6.849], [6.158, 7.856, 5.635], [3.857, 5.974, 3.813], [6.346, 8.321, 11.214], [8.427, 7.699, 4.507], [4.056, 2.156, 2.692], [0.85, 9.432, 1.746], [0.079, 0.343, 0.629], [6.348, 6.497, 3.376], [7.565, 8.575, 7.544], [3.527, 0.067, 4.29], [6.52, 9.146, 3.325]], "P": [[2.069, 11.123, 9.563], [9.92, 5.462, 1.485], [0.114, 4.847, 5.068], [6.713, 7.43, 6.997], [5.126, 10.884, 8.914], [3.417, 2.349, 6.443]], "Si": [[11.209, 1.856, 4.092], [1.042, 2.816, 9.884], [9.738, 7.088, 3.821], [4.973, 5.993, 2.657], [6.684, 9.874, 10.998], [6.866, 7.819, 4.118], [10.667, 4.433, 7.899], [8.508, 8.93, 8.847], [2.204, 11.183, 5.236], [6.496, 4.327, 10.346], [4.069, 6.927, 8.613], [1.366, 10.781, 1.062], [10.257, 6.835, 9.951], [3.671, 3.954, 9.042], [3.8, 0.566, 2.803], [6.629, 10.583, 2.553], [2.47, 6.589, 4.258], [0.951, 8.883, 3.27], [10.804, 1.821, 1.01], [0.083, 9.042, 8.479], [7.679, 4.673, 7.473], [2.237, 8.463, 6.738], [8.338, 1.531, 4.001], [5.404, 7.035, 0.026], [8.047, 2.921, 1.318], [6.188, 2.796, 5.537], [5.362, 3.101, 2.649]]}}, "structure_relaxed_by_dft": {"cubic_cell_side_angstrom": 11.325, "positions_angstrom": {"O": [[1.38, 5.414, 4.432], [7.487, 1.85, 5.341], [11.174, 4.959, 2.064], [10.902, 8.222, 3.798], [4.681, 7.043, 1.465], [9.331, 6.654, 2.346], [3.591, 5.433, 8.364], [8.85, 7.517, 9.563], [9.885, 9.568, 8.253], [6.334, 5.74, 11.17], [5.144, 11.084, 2.349], [9.859, 1.153, 4.504], [3.564, 2.8, 7.96], [6.531, 2.412, 1.797], [9.224, 4.143, 7.331], [5.831, 3.496, 4.16], [8.532, 2.798, 3.019], [1.536, 1.248, 9.673], [0.079, 2.084, 2.523], [1.339, 10.062, 4.292], [10.198, 6.227, 0.115], [7.661, 0.219, 3.369], [3.045, 8.035, 8.106], [0.052, 8.049, 9.789], [9.26, 1.898, 0.822], [0.657, 8.351, 7.187], [2.546, 9.99, 6.362], [5.639, 0.919, 8.535], [0.11, 3.208, 8.631], [5.291, 9.669, 8.236], [7.285, 10.434, 1.069], [5.378, 10.706, 10.516], [7.848, 9.976, 9.864], [2.012, 7.677, 3.182], [2.708, 1.01, 6.553], [0.279, 4.937, 6.617], [2.07, 10.434, 10.95], [0.228, 2.847, 11.275], [7.415, 3.27, 11.1], [1.091, 1.075, 4.803], [10.264, 5.781, 4.729], [6.604, 3.914, 6.641], [2.352, 3.748, 9.993], [4.908, 1.976, 6.06], [7.301, 4.791, 9.011], [5.564, 7.017, 7.882], [8.761, 4.546, 1.275], [2.855, 3.416, 5.624], [11.162, 3.439, 4.714], [10.656, 5.687, 8.933], [3.411, 11.116, 9.008], [2.595, 7.336, 5.708], [5.029, 4.55, 2.012], [1.002, 10.384, 8.759], [2.529, 0.221, 1.869], [5.015, 3.839, 9.944], [4.285, 7.155, 10.209], [7.676, 6.243, 6.875], [6.189, 7.87, 5.641], [3.884, 6.014, 3.838], [6.382, 8.324, 11.231], [8.466, 7.68, 4.524], [4.079, 2.138, 2.67], [0.837, 9.454, 1.766], [0.079, 0.35, 0.659], [6.377, 6.509, 3.382], [7.573, 8.584, 7.563], [3.528, 0.088, 4.306], [6.593, 9.163, 3.331]], "P": [[2.046, 11.141, 9.592], [9.941, 5.48, 1.478], [0.135, 4.861, 5.082], [6.723, 7.449, 7.012], [5.106, 10.95, 8.937], [3.432, 2.353, 6.456]], "Si": [[11.25, 1.868, 4.111], [1.048, 2.811, 9.906], [9.79, 7.098, 3.837], [4.991, 6.012, 2.672], [6.693, 9.885, 11.008], [6.91, 7.828, 4.128], [10.702, 4.453, 7.918], [8.522, 8.945, 8.858], [2.209, 11.223, 5.26], [6.513, 4.335, 10.364], [4.077, 6.95, 8.64], [1.36, 10.801, 1.077], [10.274, 6.851, 9.972], [3.68, 3.965, 9.064], [3.814, 0.551, 2.809], [6.665, 10.601, 2.553], [2.492, 6.621, 4.285], [0.961, 8.912, 3.293], [10.847, 1.838, 1.026], [0.07, 9.058, 8.504], [7.701, 4.686, 7.489], [2.244, 8.491, 6.771], [8.361, 1.538, 4.005], [5.424, 7.051, 0.024], [8.073, 2.953, 1.332], [6.203, 2.788, 5.554], [5.371, 3.103, 2.653]]}}, "run_times": ["melt and quench on the learned potential PET-MAD-S 1.6, 6 runs (102 atoms): 7,187 to 7,778 s each on 4 vCPUs (AMD EPYC).", "r²SCAN+rVV10 relaxation in VASP, 6 runs (102 atoms): 231 to 1,124 s each on 16 vCPUs (AMD EPYC, Intel Xeon).", "r²SCAN response to a field in VASP, 4 runs (102 atoms): 877 to 1,546 s each on 16 vCPUs (AMD EPYC, Intel Xeon).", "r²SCAN+rVV10 force constants in VASP, 4 runs (102 atoms): 403 to 863 s each on 16 vCPUs (AMD EPYC, Intel Xeon).", "r²SCAN+rVV10 elastic constants in VASP, 6 runs (102 atoms): 722 to 1,436 s each on 16 vCPUs (AMD EPYC, Intel Xeon).", "HSE06 levels in VASP, 4 runs (102 atoms): 115 to 156 s each on 16 vCPUs (AMD EPYC, Intel Xeon).", "r²SCAN optical spectrum in VASP, 4 runs (102 atoms): 301 to 840 s each on 16 vCPUs (AMD EPYC, Intel Xeon).", "r²SCAN response to a field in VASP (again, by damped steps, as the Born charges had missed their sum rule), 2 runs (102 atoms): 1,224 to 1,338 s each on 16 vCPUs (Intel Xeon)."]}